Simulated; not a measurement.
{"film": "amorphous TeO₂", "guest": "Ga", "method": "Plane-wave PAW DFT in our DFT code, at Γ, in fixed periodic cells with one added atom of the guest. Many starts were proposed by a learned potential, and r²SCAN found every structure here, with a cutoff of 330 eV, coarse grids and a held total spin. Energies are single points at those structures, with a free spin and the program's search for lower electronic states, in r²SCAN, r²SCAN+rVV10 and PBEsol at 570 eV, and in HSE06 and DD-PBE0 at 510 eV. (The cutoffs are smooth, and the program's warnings quote their upper ends, 10% higher.) Another method may prefer another site, spin or path than r²SCAN's. DD-PBE0 is PBE0 with 1/ε∞ of exact exchange, here 0.22. A full shell with a wide gap was tested for a magnetic state only in r²SCAN. There is no spin–orbit coupling, and no thermal or zero-point term. A cell's highest filled and lowest empty Kohn–Sham levels are given where they lie at the guest, shifted for its images, which can put them outside the gap.", "cells": "The film is modelled by 6 periodic cells, with no surface, which were chosen from 8 for a low energy and a wide gap. First the learned potential PET-MAD-S 1.6 quenched them from the melt at a median rate of about 50 K/ps, with springs to keep hot anions from pairing. r²SCAN, in an earlier build of our DFT code, then aged each by keeping whichever of over 100 local disturbances lowered it, and r²SCAN+rVV10 relaxed it to zero stress. This record uses 2 of them.", "check_against_measurements": "We found no measured energy of solution or charge level to check these against. Ten ions' bonds in silica, two silicate glasses and As₂Se₃ were a mean of 3.7% from those in X-ray absorption, and mostly too long, which missed our mark of 3%. The measured ions have compensating charges nearby, which these lack, and six are in a glass of another composition.", "known_errors": "Cells scatter by a median 0.14 eV, and in 10 trials another seed's first search moved the stablest energy by a mean of 0.15 eV (each about 6% of a typical one), and at worst by 0.65 eV. In cells four times as large, 9 energies at charge +1 moved by a mean of 0.02 eV (about 1%), 16 at +2 by 0.10 eV (2%), and 10 at higher charges by 0.25 eV (5%), and at worst by 0.53 eV. About a tenth of charged sites have a potential that is centred away from the guest, and can be further off. VASP's r²SCAN, at the same structures, differed from 21 energies of solution by a mean of 0.04 eV (1.5%). A search twice as hard found a site over 0.1 eV lower for 16 of 81 charges, and ended that much higher for 3. Real films have rarer and deeper sites, and other defects, than a few small cells do, and their density may differ.", "film_alone": {"atoms_in_a_cell": {"O": 68, "Te": 34}, "density_g_per_cm3": 5.61, "r²SCAN_permittivity_at_Γ_as_a_median_of_three_cells": {"static": 24.56, "optical": 4.49}, "gap_at_Γ_eV": {"r²SCAN": 3.12, "r²SCAN+rVV10": 3.09, "PBEsol": 2.74, "HSE06": 3.91, "DD-PBE0": 4.42}}, "definitions": "An energy of solution is that of moving one atom from its own crystal (orthorhombic (α) Ga, relaxed in each semilocal method on a dense mesh), or from the vacuum, to the lowest site found in a cell. Any electrons go to or from the middle of that method's gap. A real contact sets another Fermi level, and each eV higher adds the charge × 1 eV, so a negative energy needn't mean that the metal dissolves. A charge is the whole cell's, and needn't be the guest's oxidation state. Its images are corrected by Kumagai and Oba's scheme. Charges from 0 to +3 were tried. A learned potential relaxed over 100 starts in a cell, in its voids and its bonds, and at each charge r²SCAN relaxed the lowest few and some others. In cell 1 r²SCAN also started from low sites found there for Ru, Al and Co. In cell 2 r²SCAN also started from low sites found there for Mo, Rh and Co. The guest replaces no atom, so a slow reaction with the film could end lower. A charge has values only if r²SCAN leaves no loose electron, hole or spin in the film in at least half of the cells, though the film's own bonds may take up or give a pair of electrons. A level under 0 or over the gap lies in a band. Two of the film's atoms count as bonded up to 0.33 Å over their covalent radii's sum, unless both are Si, Ge, B or P and they share two or more N, O or C neighbours. A bond is listed as broken or made only if their distance also changes by over 0.5 Å, and a metal's contacts with metals, Si or Ge aren't listed.", "stablest_charge_at_mid-gap": {"r²SCAN": "+3", "r²SCAN+rVV10": "+3", "PBEsol": "+3", "HSE06": "+3", "DD-PBE0": "+3"}, "its_mean_energy_of_solution_eV": {"from_its_crystal": {"r²SCAN": -2.27, "r²SCAN+rVV10": -2.45, "PBEsol": -2.14}, "from_the_free_atom": {"r²SCAN": -5.11, "r²SCAN+rVV10": -5.48, "PBEsol": -5.2, "HSE06": -5.22, "DD-PBE0": -5.11}}, "references'_moments_μB": {"the_free_atom": 1.0}, "mean_charge_levels_over_the_valence_edge_eV": {"r²SCAN": {"+3/+1": 1.75, "+1/0": 2.45}, "r²SCAN+rVV10": {"+3/+1": 1.74, "+1/0": 2.43}, "PBEsol": {"+3/+1": 1.6, "+1/0": 2.25}, "HSE06": {"+3/+1": 2.3, "+1/0": 3.02}, "DD-PBE0": {"+3/+1": 2.54, "+1/0": 3.25}}, "methods_agree_on": {"the_stablest_charge": true, "the_sign_from_its_crystal": true, "the_sign_from_the_free_atom": true}, "by_charge": {"0": {"mean_from_its_crystal_eV": {"r²SCAN": -1.01, "r²SCAN+rVV10": -1.18, "PBEsol": -0.8}, "mean_from_the_free_atom_eV": {"r²SCAN": -3.84, "r²SCAN+rVV10": -4.21, "PBEsol": -3.86, "HSE06": -3.46, "DD-PBE0": -3.41}, "r²SCAN_lowest_sites": {"cell 1": {"from_its_crystal_eV": -1.28, "the_same_in_VASP_6.6.1_eV": -1.22, "film's_bonds_changed": {"broken": {"Te–O": 24}, "made": {"Te–O": 26}}, "neighbours_Å": "O 1.83, O 1.85, O 1.89, O 1.92, O 2.13", "guest's_Bader_charge_e": 1.97, "cell's_moment_μB": 1.0, "atoms_within_3.6_Å_of_the_guest_xyz": "O 0.23 -1.18 -1.38; O 0.97 -0.50 1.50; O -1.22 1.44 0.12; O 1.43 1.18 -0.48; O -1.72 -0.93 0.85; Te -2.64 0.66 1.18; Te -1.34 -2.18 -1.69; Te 0.04 -0.84 3.14; Te 3.21 0.49 -0.19; Te 1.38 2.29 1.86; O -1.11 0.77 2.97; O -1.69 -0.67 -3.05"}, "cell 2": {"from_its_crystal_eV": -0.74, "film's_bonds_changed": {"broken": {"Te–O": 3}}, "neighbours_Å": "O 1.82, O 1.83, O 1.84, Te 2.62", "guest's_Bader_charge_e": 1.73, "cell's_moment_μB": 1.0, "guest's_Hirshfeld_moment_μB": 0.02, "highest_filled_level": {"over_the_film's_valence_edge_eV": 1.43, "share_on_the_guest": 0.03}, "atoms_within_3.6_Å_of_the_guest_xyz": "O -1.69 0.55 -0.40; O 0.77 0.82 -1.44; O 0.29 -1.82 0.08; Te 0.83 1.39 2.07; O -1.20 -1.20 2.24; O 0.93 2.70 0.58; O 2.96 -0.36 -0.42; Te 0.45 -2.54 1.82; O 1.21 -1.30 -2.69; Te 2.40 0.14 -2.18; Te -3.53 0.57 -0.28"}}}, "+1": {"mean_from_its_crystal_eV": {"r²SCAN": -1.89, "r²SCAN+rVV10": -2.07, "PBEsol": -1.68}, "mean_from_the_free_atom_eV": {"r²SCAN": -4.73, "r²SCAN+rVV10": -5.1, "PBEsol": -4.74, "HSE06": -4.53, "DD-PBE0": -4.45}, "r²SCAN_lowest_sites": {"cell 1": {"from_its_crystal_eV": -2.25, "the_same_in_VASP_6.6.1_eV": -2.17, "charge_correction_in_that_eV": 0.07, "film's_bonds_changed": {"broken": {"Te–O": 24}, "made": {"Te–O": 25}}, "neighbours_Å": "O 1.83, O 1.85, O 1.89, O 1.93, O 2.13", "guest's_Bader_charge_e": 1.97, "cell's_moment_μB": 0, "atoms_within_3.6_Å_of_the_guest_xyz": "O 0.25 -1.13 -1.41; O 0.98 -0.54 1.47; O -1.21 1.44 0.16; O 1.45 1.18 -0.48; O -1.72 -0.96 0.83; Te -2.64 0.62 1.20; Te -1.29 -2.17 -1.72; O -1.10 0.72 2.95; Te 0.05 -0.89 3.11; Te 1.41 2.24 1.88; Te 3.22 0.47 -0.22; O -0.45 -3.46 -0.38; O -1.66 -0.72 -3.11"}, "cell 2": {"from_its_crystal_eV": -1.53, "charge_correction_in_that_eV": 0.08, "film's_bonds_changed": {"broken": {"Te–O": 3}}, "neighbours_Å": "O 1.80, O 1.82, O 1.89, O 1.90", "guest's_Bader_charge_e": 1.98, "cell's_moment_μB": 0, "atoms_within_3.6_Å_of_the_guest_xyz": "O 1.15 1.17 -0.73; O 0.51 -1.64 0.60; O -1.09 1.08 1.11; O -1.56 -0.15 -1.07; O 1.50 -0.85 -2.06; Te -2.87 1.03 0.57; Te 2.82 0.48 -1.43; O -0.81 -0.98 3.01; O 3.31 -0.04 0.38; Te 0.79 -2.19 2.40; O 1.24 2.85 1.25; Te 1.33 1.55 2.72; O -2.78 -1.56 1.25; Te -2.17 -1.36 -2.42"}}}, "+3": {"mean_from_its_crystal_eV": {"r²SCAN": -2.27, "r²SCAN+rVV10": -2.45, "PBEsol": -2.14}, "mean_from_the_free_atom_eV": {"r²SCAN": -5.11, "r²SCAN+rVV10": -5.48, "PBEsol": -5.2, "HSE06": -5.22, "DD-PBE0": -5.11}, "r²SCAN_lowest_sites": {"cell 1": {"from_its_crystal_eV": -2.59, "the_same_in_VASP_6.6.1_eV": -2.44, "charge_correction_in_that_eV": 0.31, "film's_bonds_changed": {"broken": {"Te–O": 26}, "made": {"Te–O": 25}}, "neighbours_Å": "O 1.84, O 1.85, O 1.87, O 1.92, O 2.18", "guest's_Bader_charge_e": 1.97, "cell's_moment_μB": 0, "atoms_within_3.6_Å_of_the_guest_xyz": "O 0.25 -1.21 -1.36; O 0.98 -0.53 1.48; O -1.26 1.38 0.11; O 1.42 1.19 -0.51; O -1.73 -0.99 0.89; Te -2.67 0.59 1.20; Te -1.37 -2.09 -1.74; Te 3.17 0.50 -0.25; O -1.05 0.76 2.95; Te 0.07 -0.85 3.14; Te 1.44 2.27 1.93; O -0.63 -3.46 -0.35; O -1.61 -0.64 -3.11"}, "cell 2": {"charge_correction_in_that_eV": 0.5, "film's_bonds_changed": {"broken": {"Te–O": 5}, "made": {"Te–O": 1}}, "neighbours_Å": "O 1.85, O 1.85, O 1.93, O 1.98, O 1.99", "guest's_Bader_charge_e": 2.04, "cell's_moment_μB": 0, "atoms_within_3.6_Å_of_the_guest_xyz": "O 0.07 -1.79 0.46; O 1.25 0.23 -1.35; O -1.05 1.34 0.90; O -1.63 0.02 -1.13; O 1.18 0.20 1.59; Te -2.87 1.24 0.45; O -1.05 -0.81 2.88; Te 0.42 -2.18 2.32; Te 1.17 1.80 2.47; O 1.34 2.87 0.90; Te 2.99 0.96 -1.24; O 3.54 0.22 0.41; O -3.08 -1.33 1.29"}}}}, "charges_with_no_value": {"+2": "In r²SCAN much of the spin lies in the film, away from the guest, in most or all of the cells."}, "doubts": ["Some of these results are doubtful; see the notes after them."], "notes_on_the_results": {"doubts": ["At charge 0 in cell 1, in r²SCAN, r²SCAN+rVV10, PBEsol and HSE06, an electron lies in the film, away from the guest.", "At charge 0 in cell 1, in DD-PBE0, much of the spin lies in the film, away from the guest."]}, "run_times": ["relaxations with a learned potential, and not DFT, 16 runs (103 atoms): 5 to 17 s each on one shared H100.", "relaxations at each charge, in r²SCAN at the searches' cutoff, in our DFT code, 2 runs (103 atoms): 64 to 79 s each on one H100.", "relaxations at each charge, in r²SCAN at the searches' cutoff, in our DFT code, 7 runs (103 atoms): 178 to 1,137 s each on 4 vCPUs (AMD EPYC 9755).", "relaxations of the film with the guest taken out, in r²SCAN at the searches' cutoff, in our DFT code, 5 runs (102 atoms): 391 to 548 s each on 4 vCPUs (AMD EPYC 9755).", "single points in r²SCAN, with the search for lower states, in our DFT code, 5 runs (102 atoms): 53 to 227 s each on 8 vCPUs (AMD EPYC 9755).", "single points in r²SCAN, then r²SCAN+rVV10, then PBEsol, with the search for lower states, in our DFT code, 8 runs (102 to 103 atoms): 82 to 388 s each on 8 vCPUs (AMD EPYC, AMD EPYC 9755).", "single points in HSE06, then DD-PBE0, with the search for lower states, in our DFT code, 2 runs (102 atoms): 13 to 18 s each on one H200.", "single points in HSE06, then DD-PBE0, with the search for lower states, in our DFT code, 6 runs (103 atoms): 15 to 34 s each on one H100.", "the free atom in r²SCAN, in our DFT code (1 atoms): 166 s on 8 vCPUs (AMD EPYC).", "the free atom in r²SCAN+rVV10, in our DFT code (1 atoms): 173 s on 8 vCPUs (AMD EPYC).", "the free atom in PBEsol, in our DFT code (1 atoms): 154 s on 8 vCPUs (AMD EPYC).", "the free atom in HSE06, in our DFT code (1 atoms): 164 s on 8 vCPUs (AMD EPYC).", "the free atom in DD-PBE0, in our DFT code (1 atoms): 547 s on 8 vCPUs (Intel Xeon).", "the guest's own crystal, relaxed in r²SCAN, in our DFT code (4 atoms): 36 s on 8 vCPUs (AMD EPYC).", "the guest's own crystal, relaxed in r²SCAN+rVV10, in our DFT code (4 atoms): 31 s on 8 vCPUs (AMD EPYC).", "the guest's own crystal, relaxed in PBEsol, in our DFT code (4 atoms): 22 s on 8 vCPUs (AMD EPYC)."]}